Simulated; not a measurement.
{"step": "Rh(C2H4)2(acac)* + H* → Rh(C2H4)2* + Hacac*", "abbreviations": {"Hacac": "acetylacetone (enol), C5H8O2", "acac": "acetylacetonate, C5H7O2"}, "face": "Rh(111)", "about": "Part of a network of reactions for the thermal atomic layer deposition of Rh on itself. The slab was cut from the crystal at rev-vdW-DF2's lattice (a = 3.811 Å), and is 6.6 Å thick, with its lowest 50% of atoms held. In rev-vdW-DF2's tests of this slab with Cl, CO and an adatom, a finer k-mesh than the energies' moved an energy of adsorption by up to 0.01 eV (0.6%), a wider cell (where the site was the same) by 0.04 eV (2.1%), and more held layers by 0.06 eV (3.0%), where the percentages are of those energies' mean size. The clean slab has no moment in rev-vdW-DF2, but r²SCAN+rVV10 has a magnetic state that is 3 meV an atom lower, which isn't used.", "method": "Plane-wave PAW DFT in our DFT code. rev-vdW-DF2 made the structures and vibrations, from starts that learned potentials proposed, and r²SCAN+rVV10, optB88-vdW and RPBE are single points on those structures. optB88-vdW is close kin to rev-vdW-DF2, so their agreement shows little, and RPBE has no dispersion, so it binds large fragments too weakly. A star marks what is adsorbed. Each fragment is alone in its cell on a clean face, where a film that grows is crowded and rough. Energies are electronic, with no zero-point energy unless they say so. The slab is Rh100, with its lowest 50 atoms held, in a cell of 1.57 nm² by 25 Å, with a dipole correction. Its k-mesh is 2×2 shifted for structures and 3×3 for energies, which are extrapolated from a Gaussian smearing of 0.2 eV. Each energy had a search for lower electronic states. rev-vdW-DF2's also tested for a magnet, and the other methods have spin only where it found one. Wavenumbers are with the slab held still, so by the reduced mass the stretch of a bond to one of its atoms is too low, by up to about half where that atom is much the lighter. Reactants and products are each at their lowest found, and apart, from runs that aren't among those timed here. For a metal complex that any cycle doses, a whole silane, H2, O2, O3 and N2O, that is only among the forms in which it lands from the gas. Atoms count as bonded within 1.22 times the sum of their covalent radii plus 0.1 Å, and hollows of different stacking aren't told apart.", "search": "The learned potential PET-MAD began 64 scans, and refined the lowest. Another learned potential climbed from 32 copies of the lowest tops. DFT tried 3 of the lowest paths, and a lower one may exist. Moves between sites and conformers are taken to be faster than the step. One calculator jumped between all these structures, which is the likely cause of any warning on its trajectory's energy.", "known_errors": ["Against 15 barriers of small molecules on Ru, Rh, Ir and NiAl, derived from measurements (three are those of functionals that match molecular beams, one of them RPBE), the mean absolute error was 0.41 eV (46% of the mean size) in rev-vdW-DF2, 0.50 (55%) in r²SCAN+rVV10, 0.35 (39%) in optB88-vdW and 0.16 (18%) in RPBE. On average rev-vdW-DF2 put the 7 from the gas 0.56 eV (77%) too low, the 5 splittings on the surface 0.29 eV (31%) too low and the 3 recombinations 0.28 eV (22%) too high. In rev-vdW-DF2, 29 differences between them of over 0.2 eV (0.87 on average) were 58% off, and 86% had the right sign. So rev-vdW-DF2 missed our pass mark (0.2 eV and 25%, with differences under 50% off and 85% right in sign). RPBE met it. Trends between faces are barely tested. No measured case had a halogen, a precursor or a large ligand, or was on Mo or a silicide.", "In all 26 whole reactions that were checked against tabulated enthalpies (of metal halides, carbonyls and RuO₄), all four methods put the way from the gaseous precursor to the film too far uphill, by a mean 1.6 to 1.9 eV a molecule (47% to 57% of the mean size). Their spread doesn't show this error, and how it's shared among the steps is unknown.", "A random 162 steps were searched again on PET-MAD alone, about three times as hard and from another seed. In rev-vdW-DF2 its top was over 0.1 eV lower (about 14% of a typical barrier) in 24, and that much higher in 11. Only 10 of the lower ones were converged saddles that lead to the products, and those were at most 0.5 eV lower.", "As a test of the program alone, VASP made r²SCAN+rVV10 single points on the same structures for 1099 steps of smaller fragments without spin. Its barriers differed from our DFT code's by a mean 0.004 eV (0.6% of their mean size), and by at most 0.03."], "outcome": "On the lowest proposed path DFT couldn't converge this step's saddle, so the barrier is only an estimate, which may be too high or too low. The top is no stationary point: DFT relaxed it with its reacting coordinates held where PET-MAD's path was highest, and with springs on any other bond within the adsorbate that was about to part. ", "reaction_energy_eV": {"rev-vdW-DF2": 0.11, "r²SCAN+rVV10": 0.2, "optB88-vdW": 0.18, "RPBE": -0.11, "range": "0.31 eV, 207% of their mean size (0.09 eV without RPBE)", "signs": "differ, but only by RPBE's"}, "in_rev-vdW-DF2": {"apart": {"Rh(C2H4)2(acac)*": "Rh to 2 Rh; C to 1 Rh (×3); O to 1 Rh (×2)", "H*": "H to 3 Rh", "Rh(C2H4)2*": "Rh to 3 Rh; C to 1 Rh", "Hacac*": "C to 1 Rh (×3); O to 1 Rh (×2)"}, "at_the_top": {"bonds_to_the_slab_Å": {"Rh1–Rh(s)": [2.58, 2.61, 2.62], "C18–Rh(s)": [2.23], "O19–Rh(s)": [2.13], "C20–Rh(s)": [2.17], "C22–Rh(s)": [2.26], "O27–Rh(s)": [2.07], "H28–Rh(s)": [1.7]}, "own_bonds_Å": {"Rh1–C2": 2.21, "Rh1–C5": 2.18, "C2–C5": 1.4, "Rh1–C8": 2.16, "Rh1–C11": 2.18, "C8–C11": 1.4, "C14–C18": 1.51, "C18–O19": 1.36, "C18–C20": 1.47, "C20–C22": 1.45, "C22–C23": 1.51, "C22–O27": 1.32}, "bader_charge_e": -0.34, "bader_charges_e": {"Rh1": 0.28, "C2": -0.08, "C5": -0.09, "C8": -0.1, "C11": -0.11, "C14": 0.02, "C18": 0.5, "O19": -0.94, "C20": -0.09, "C22": 0.63, "C23": 0.01, "O27": -1.02}, "work_function_eV": {"clean": 5.42, "with_it": 4.53}, "d_band_centre_of_the_bonded_atoms_when_clean_eV": -1.77, "largest_move_of_a_slab_atom_Å": 0.14, "wavenumbers_cm-1": "875i 44 49 66 92 100 106 108 115 130 138 141 149 177 220 225 229 232 269 286 322 330 351 370 402 412 419 439 505 569 581 583 627 685 784 796 811 838 873 879 895 905 919 927 935 938 970 979 984 1045 1107 1158 1173 1187 1205 1221 1241 1266 1337 1339 1378 1387 1390 1408 1410 1411 1418 1467 1491 2857 2899 2935 2983 2996 3001 3008 3013 3014 3023 3030 3081 3085 3108 3110"}}, "notes": ["Rh(C2H4)2(acac)* is taken as it lands from the gas, with no full bond from its Rh to the slab. A form with one may be much lower, and may be the one in which it lands on another face.", "Whatever has over nine atoms other than H is in a wider cell than the rest. Each energy is taken against its own cell's clean slab."], "run_times": ["a search for a fragment's poses with the learned potential PET-MAD (127 atoms): 2,050 s on 16 vCPUs (AMD EPYC).", "a search for a step's saddles with the learned potential PET-MAD (128 atoms): 8,530 s on 16 vCPUs (AMD EPYC).", "rev-vdW-DF2 search for a saddle and its ends in our DFT code, with the learned potential PET-MAD choosing the steps (128 atoms): 16,336 s on 16 vCPUs (AMD EPYC).", "rev-vdW-DF2 relaxation of a slab in our DFT code (100 atoms): 59 s on 16 vCPUs (AMD EPYC).", "rev-vdW-DF2 single point on a slab in our DFT code, with a search for lower electronic states, 3 runs (100 to 128 atoms): 37 to 1,195 s each on 16 vCPUs (AMD EPYC).", "r²SCAN+rVV10 single point on a slab in our DFT code, with a search for lower electronic states, 2 runs (100 to 128 atoms): 352 to 405 s each on 16 vCPUs (AMD EPYC).", "optB88-vdW single point on a slab in our DFT code, with a search for lower electronic states, 2 runs (100 to 128 atoms): 75 to 118 s each on 16 vCPUs (AMD EPYC).", "RPBE single point on a slab in our DFT code, with a search for lower electronic states, 2 runs (100 to 128 atoms): 57 to 242 s each on 16 vCPUs (AMD EPYC, Intel Xeon).", "searches for saddles and their ends with a learned potential, and not DFT (128 atoms): 26 s on one shared H100.", "rev-vdW-DF2 force constants of an adsorbate by finite differences in our DFT code, 5 runs (128 atoms): 1,185 to 1,811 s each on 16 vCPUs (AMD EPYC)."]}